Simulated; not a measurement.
{"formula": "BeSnN2", "space_group": "I-42d", "property": "dielectric response", "method": {"name": "r²SCAN perturbation theory, at 0 K", "program": "dft", "known_error": "In our tests against measurements, in r²SCAN, electronic permittivities of main-group and closed-shell compounds were typically 4% too high (65 crystals), and static ones under 20 were 4% off (85, mostly measured at room temperature)."}, "notes": ["The indices and the reflectance, at normal incidence, hold well below the gap and above the vibrations, and the polarisability is by Clausius and Mossotti's relation. A single permittivity is a mean over directions, and the single index and the reflectance follow from the mean electronic permittivity. The principal indices are listed lowest first, and the birefringence is their spread.", "Tensors have x along a and y in the plane of a and b, and a Born tensor is that of the atom at its site's listed position, with a row for each direction of the field.", "The listed frequencies are harmonic, at Γ and transverse, with each degenerate set given once. Stability away from Γ wasn't calculated.", "The static permittivity is for a cell that keeps its shape, so it leaves out any part from a piezoelectric strain.", "The values leave out spin–orbit coupling.", "The remaining notes are on the crystal's structure and ground state.", "The gap in r²SCAN is typically 20 to 30% too narrow, by our tests."], "caution": "Some of these results are doubtful; see the notes after them.", "structure": {"cell": {"a": 4.433, "c": 8.963}, "sites": [["Be", "4a", 0, 0, 0], ["Sn", "4b", 0, 0, 0.5], ["N", "8d", 0.1978, 0.25, 0.125]], "relaxed_in": "r²SCAN", "starting_structure": "a calculated one from the Open Quantum Materials Database"}, "values": {"static_permittivity": 11.6, "electronic_permittivity": 6.12, "ionic_permittivity": 5.48, "refractive_index": 2.47, "principal_refractive_indices": [2.444, 2.489, 2.489], "birefringence": 0.045, "reflectance_below_the_gap": 0.18, "electronic_polarisability_Å3_per_formula_unit": 6.63, "static_permittivity_tensor": [[11.3, 0, 0], [0, 11.3, 0], [0, 0, 12.3]], "electronic_permittivity_tensor": [[6.2, 0, 0], [0, 6.2, 0], [0, 0, 5.97]], "born_charges_e": [{"site": "Be", "mean": 1.84, "tensor": [[1.85, 0.43, 0], [-0.43, 1.85, 0], [0, 0, 1.82]]}, {"site": "Sn", "mean": 3.33, "tensor": [[3.22, -0.45, 0], [0.45, 3.22, 0], [0, 0, 3.55]]}, {"site": "N", "mean": -2.59, "tensor": [[-2.45, 0, 0], [0, -2.62, -0.09], [0, -0.11, -2.69]]}], "infrared_active_frequencies_cm-1": [176, 316, 395, 537, 573, 584, 603, 652, 668], "permittivity_that_each_adds": [0.06, 0.79, 1.24, 0.0, 0.0, 1.03, 0.42, 1.65, 0.29], "other_optical_frequencies_cm-1": [225, 574, 601, 614, 649, 678], "highest_polar_longitudinal_frequency_cm-1": 803}, "ground_state": {"method": "r²SCAN", "program": "dft", "energy_above_hull_meV_per_atom": 85, "magnetic_order": "none"}, "notes_on_the_results": {"notes": ["The k-mesh may be coarse for the vibrations. It wasn't refined further, since a small error in their forces would change the static permittivity by under 4%.", "Of the 5.48 that the ions add to the mean permittivity, 1.65 comes from the vibration at 652 cm⁻¹ (kinetic energy 57% N and 41% Be), 1.24 from that at 395 cm⁻¹ (66% N, 18% Sn and 16% Be) and 1.03 from that at 584 cm⁻¹ (61% Be and 39% N). The lowest vibration that adds 0.1 or more is at 316 cm⁻¹ (49% N, 30% Be and 21% Sn), and adds 0.79. The polar vibrations' mean frequency, weighted by what each adds and taken over inverse squares, is 470 cm⁻¹. That leaves out those under 316 cm⁻¹, which together add only 0.06.", "The lowest optical vibration's kinetic energy is 92% Sn, and the highest one's 100% N.", "The remaining notes are on the crystal's structure and ground state.", "Another structure of this formula, one built by analogy with a form of BeSiN₂, in space group Pna2_1, lies 28 meV per atom below the crystal."]}, "run_times": {"this_property": ["r²SCAN DFPT Γ-point phonons, permittivity and Born charges with their ground state (8 atoms, 200 k-points, further k-points of its own for the field's response): 22 s on 16 vCPUs (Intel Xeon)."]}}